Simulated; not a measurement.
{"formula": "Sc2CoPtC", "space_group": "P4/mmm", "property": "Bader charges", "method": {"name": "r²SCAN, with Bader's analysis of the density", "program": "our DFT code", "known_error": "In our tests on over 100 crystals, our DFT code's and VASP's mean charges of an element differed by 0.01 e in the median, and by about 0.3 e at most, in perchlorates, where our DFT code's match a calculation with all the electrons."}, "notes": ["A Bader charge is not an oxidation state: in a salt it's usually smaller, and in an alloy it also counts how the atoms share the space.", "Our own script averages the atoms' charges, and gives any maximum of the density on a bond between two like atoms of a non-metal or metalloid to those atoms.", "Electrons between the atoms, as in an electride, count as an atom's unless the density has a maximum there.", "The values leave out spin–orbit coupling.", "The remaining notes are on the crystal's structure and ground state.", "r²SCAN puts the magnetic metals Cr, Fe and Co too low in energy beside many of their compounds, so one that has been made can seem unstable, most of all where that element is among its competing phases.", "r²SCAN can give a metal moments that are too large, or that the real one lacks, and can choose the wrong order."], "caution": "The crystal's structure or ground state is in some doubt; see the notes after the results.", "values": {"mean_charges_e": {"Sc": 1.7, "Co": 0.13, "Pt": -1.82, "C": -1.71}, "mean_basin_volumes_Å3": {"Sc": 10.0, "Co": 13.6, "Pt": 28.3, "C": 12.2}}, "structure": {"cell": {"a": 4.526, "c": 3.621}, "sites": [["Sc", "2e", 0, 0.5, 0.5], ["Co", "1a", 0, 0, 0], ["Pt", "1c", 0.5, 0.5, 0], ["C", "1b", 0, 0, 0.5]], "relaxed_in": "r²SCAN", "starting_structure": "a calculated one from the Alexandria database"}, "ground_state": {"method": "r²SCAN", "program": "our DFT code", "energy_above_hull_meV_per_atom": 51, "magnetic_order": "ferromagnetic", "kind_of_order_is_decided_in_this_method": false}, "notes_on_the_results": {"notes": ["The remaining notes are on the crystal's structure and ground state.", "The magnetic order is undecided, since the lowest states are too close to rank with confidence."]}, "run_times": {"this_property": ["Our DFT code, r²SCAN single point with Bader charges (5 atoms, 1,152 k-points, spin-polarised): 40 s on 4 vCPUs (AMD EPYC)."]}}